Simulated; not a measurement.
{"material": "amorphous Ni₅₉Zr₃₄Cu₇", "family": "amorphous metals", "design": {"base": "Ni", "second": "Cu", "second_percent": 7, "third": "Zr", "third_percent": 34, "fourth": null, "fourth_percent": 0}, "nominal_atomic_percent": {"Cu": 7.0, "Ni": 59.0, "Zr": 34.0}, "method": "One cell of this glass, which learned potentials quenched from the melt and DFT then relaxed. One cell's values scatter about the glass's. So fast a quench leaves more disorder than a real glass has, and the composition may really crystallise or unmix. VASP then calculated the cells in r²SCAN at one k-point, without spin. A cell counts as relaxed if no force is over 0.15 eV/Å. For the moduli, our DFT code relaxed the atoms of this cell further, to a tolerance of 0.01 eV/Å, in r²SCAN at one k-point, at VASP's volume and with spin treated as in VASP. No atom moved by more than 0.08 Å. Our DFT code then relaxed the atoms again under each of six strains, at ±1%. A cell gives no moduli if an atom then moves by over 0.15 Å. One k-point is coarse for a metal, so a finer mesh could move the moduli either way. The moduli are Voigt's averages, an upper bound. Neighbours are counted within the mean of their solid-angle shells, and their means are over the atoms. The mean bond length is over all those pairs. The check against measurements used each kind of bond's median instead, and not this mean. The formation energy is from the elements' crystals and molecules, whose runs had their own cutoff and k-meshes, with no correction.", "check_against_measurements": {"summary": "Against measurements on amorphous metals, this method's mean error, and its root-mean-square error in a change, were: density 3% high and 9% (31 cases); Young's modulus 9% low and 17% (58 cases, and 2 with no value). Over amorphous materials of all sorts, they were 1% high and 2% for 50 bond lengths, and 1% high and 13% for 53 coordination numbers. No formation energy or thermal conductivity was compared. Magnetisations were compared almost only for alloys rich in Fe, Co and Ni. The spins start parallel, so a dilute alloy can keep a moment here and really be no ferromagnet, as Co₄₅Y₅₅ did, with 0.12 T. Moduli for which DFT relaxed the atoms under strain, as here, weren't compared with measurements. In those that were, a learned potential proposed how the atoms shift, which relaxes them less fully, and so gives stiffer values. So this record's method is probably further below measured moduli, on average, than that comparison shows.", "properties": {"density": {"bar": "missed, with an error in a change of 9%, against a bar of 5.5% and 80% for predicting no change", "least_change_taken_as_resolved": "10%"}, "Young's modulus": {"bar": "unchecked", "least_change_taken_as_resolved": "22%"}}}, "atoms_in_the_cell": {"Cu": 6, "Ni": 59, "Zr": 34}, "density_g_per_cm3": 8.019, "youngs_modulus_gpa": 96.043, "mean_coordination": 11.919, "mean_bond_length_angstrom": 2.762, "formation_energy_ev_per_atom": -0.303, "bulk_modulus_gpa": 154.93, "shear_modulus_gpa": 34.383, "failures": [], "structure_from_the_learned_potential": {"cubic_cell_side_angstrom": 11.328, "positions_angstrom": {"Cu": [[6.055, 3.546, 9.856], [9.561, 0.136, 8.134], [10.279, 1.669, 3.01], [5.59, 5.734, 10.047], [6.218, 2.489, 6.007], [8.174, 1.331, 1.569]], "Ni": [[1.49, 0.665, 5.64], [2.496, 9.488, 8.39], [2.258, 2.881, 9.67], [9.722, 8.481, 2.129], [2.36, 0.426, 9.536], [8.009, 4.684, 8.877], [1.198, 7.458, 9.916], [0.775, 3.908, 0.388], [4.266, 1.998, 11.018], [2.81, 5.645, 6.817], [1.749, 6.938, 4.892], [10.683, 8.809, 11.107], [10.434, 10.604, 6.072], [6.534, 1.254, 10.453], [8.862, 0.608, 10.415], [10.62, 8.783, 4.379], [5.792, 7.265, 3.788], [11.234, 11.252, 10.259], [2.814, 7.222, 0.683], [4.086, 5.658, 4.716], [3.683, 11.16, 0.585], [10.349, 1.983, 0.466], [3.496, 7.277, 3.007], [10.782, 6.417, 3.276], [3.844, 1.561, 5.404], [4.186, 3.779, 6.192], [9.088, 4.922, 4.325], [8.011, 0.586, 6.013], [8.262, 2.963, 10.814], [6.493, 7.444, 6.168], [4.752, 8.678, 11.225], [8.215, 3.859, 6.297], [5.395, 8.93, 7.732], [1.986, 10.846, 2.307], [8.912, 9.502, 9.678], [5.732, 0.645, 1.246], [8.288, 2.517, 4.128], [1.347, 7.369, 7.425], [0.171, 10.999, 3.884], [0.695, 0.366, 7.814], [7.298, 8.699, 2.439], [3.425, 10.676, 4.593], [8.442, 6.281, 2.135], [11.155, 3.826, 3.946], [10.067, 4.511, 10.495], [10.386, 7.947, 6.54], [8.54, 6.172, 6.843], [6.504, 9.542, 4.635], [8.483, 7.735, 0.186], [3.187, 3.173, 1.773], [7.829, 5.373, 11.161], [3.835, 1.023, 2.7], [2.134, 4.26, 4.959], [3.814, 4.557, 8.639], [4.392, 3.224, 3.817], [4.494, 5.186, 2.394], [3.147, 0.086, 7.225], [10.132, 4.156, 7.853], [7.138, 10.85, 8.74]], "Zr": [[1.966, 9.53, 11.122], [8.833, 10.655, 3.857], [6.568, 4.676, 4.149], [11.155, 5.505, 5.947], [7.806, 2.133, 8.248], [1.198, 8.465, 2.719], [11.24, 9.356, 8.561], [6.84, 7.925, 9.486], [6.055, 3.294, 1.205], [4.525, 2.078, 8.366], [10.298, 1.986, 5.864], [1.877, 2.819, 7.035], [3.318, 4.76, 11.207], [10.601, 10.842, 1.359], [4.586, 9.603, 2.485], [1.753, 5.222, 2.714], [1.078, 5.145, 9.059], [5.512, 11.08, 6.452], [6.164, 1.117, 3.691], [8.46, 7.407, 4.446], [3.632, 7.296, 8.987], [8.229, 9.285, 6.948], [9.406, 3.96, 1.858], [4.06, 8.088, 5.616], [5.984, 6.793, 1.185], [7.368, 10.214, 0.411], [5.972, 5.239, 7.315], [1.392, 9.463, 5.845], [1.633, 2.006, 3.625], [10.965, 2.296, 9.355], [1.682, 1.474, 0.481], [9.688, 6.721, 9.038], [4.746, 10.62, 9.641], [11.084, 6.484, 0.593]]}}, "structure_relaxed_by_dft": {"cubic_cell_side_angstrom": 11.288, "positions_angstrom": {"Cu": [[5.983, 3.537, 9.899], [9.498, 0.175, 8.095], [10.299, 1.669, 2.985], [5.582, 5.739, 10.014], [6.208, 2.472, 5.948], [8.171, 1.307, 1.575]], "Ni": [[1.358, 0.717, 5.635], [2.499, 9.47, 8.333], [2.252, 2.864, 9.665], [9.693, 8.481, 2.139], [2.358, 0.416, 9.506], [7.964, 4.68, 8.92], [1.148, 7.446, 9.858], [0.826, 3.889, 0.447], [4.241, 1.987, 11.02], [2.81, 5.653, 6.753], [1.613, 6.955, 4.848], [10.634, 8.775, 11.033], [10.394, 10.626, 6.05], [6.49, 1.235, 10.392], [8.835, 0.614, 10.418], [10.636, 8.708, 4.374], [5.785, 7.293, 3.749], [11.184, 11.198, 10.218], [2.66, 7.135, 0.641], [4.047, 5.644, 4.647], [3.73, 11.045, 0.548], [10.341, 1.981, 0.482], [3.485, 7.24, 2.918], [10.744, 6.392, 3.28], [3.824, 1.593, 5.396], [4.205, 3.787, 6.179], [9.093, 4.867, 4.306], [7.953, 0.58, 5.991], [8.228, 2.954, 10.823], [6.439, 7.323, 6.097], [4.686, 8.589, 11.18], [8.187, 3.83, 6.292], [5.408, 8.864, 7.605], [2.009, 10.816, 2.268], [8.861, 9.486, 9.643], [5.765, 0.597, 1.221], [8.206, 2.47, 4.036], [1.338, 7.334, 7.396], [0.219, 10.963, 3.835], [0.664, 0.442, 7.808], [7.302, 8.728, 2.522], [3.318, 10.723, 4.501], [8.383, 6.256, 2.185], [11.164, 3.81, 3.881], [10.063, 4.476, 10.492], [10.373, 7.918, 6.516], [8.512, 6.153, 6.846], [6.502, 9.498, 4.693], [8.449, 7.708, 0.217], [3.185, 3.178, 1.76], [7.822, 5.369, 11.175], [3.87, 1.056, 2.576], [2.143, 4.228, 4.939], [3.753, 4.516, 8.592], [4.461, 3.195, 3.788], [4.508, 5.151, 2.353], [3.049, 0.155, 7.191], [10.074, 4.128, 7.87], [7.092, 10.828, 8.66]], "Zr": [[1.97, 9.487, 11.044], [8.844, 10.633, 3.864], [6.563, 4.701, 4.173], [11.106, 5.468, 5.952], [7.763, 2.161, 8.243], [1.218, 8.445, 2.684], [11.199, 9.352, 8.48], [6.809, 7.892, 9.433], [6.05, 3.237, 1.287], [4.54, 2.03, 8.355], [10.233, 2.066, 5.855], [1.888, 2.865, 7.043], [3.366, 4.768, 11.158], [10.562, 10.763, 1.329], [4.567, 9.528, 2.517], [1.779, 5.221, 2.69], [1.05, 5.133, 9.096], [5.408, 11.036, 6.399], [6.154, 1.003, 3.666], [8.476, 7.361, 4.486], [3.61, 7.251, 8.87], [8.199, 9.255, 6.924], [9.339, 3.964, 1.846], [4.009, 8.017, 5.555], [5.986, 6.792, 1.188], [7.347, 10.125, 0.427], [5.966, 5.18, 7.332], [1.409, 9.458, 5.815], [1.687, 2.0, 3.613], [10.93, 2.303, 9.339], [1.696, 1.426, 0.502], [9.647, 6.716, 9.035], [4.747, 10.528, 9.574], [11.007, 6.463, 0.638]]}}, "run_times": ["melt and quench on the learned potential PET-MAD-S 1.6, 6 runs (96 to 101 atoms): 3,954 to 4,822 s each on 4 vCPUs (Intel Xeon).", "tight r²SCAN relaxation in our DFT code, 6 runs (96 to 101 atoms): 31 to 85 s each on 16 vCPUs (AMD EPYC, Intel Xeon).", "r²SCAN relaxations in our DFT code at a strain of each sign, 31 runs (96 to 101 atoms): 53 to 242 s each on 16 vCPUs (AMD EPYC, Intel Xeon)."]}